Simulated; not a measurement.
{"formula": "Bi2O2Se", "space_group": "I4/mmm", "property": "pair of antisites", "of": {"defect": "O and Se on each other's sites", "charge": 0}, "method": {"name": "r²SCAN supercell, relaxed in a fixed cell", "program": "dft", "known_error": "It wasn't checked against measurement; in seven tests a larger cell changed it by up to 0.34 eV, and may change it by more where the two atoms aren't neighbours or leave their sites."}, "notes": ["Two nearby atoms of unlike elements, from among O and Se, were exchanged in a supercell of 60 atoms that repeats every 11.0 Å, and all atoms were relaxed in the fixed cell.", "Only the neutral defect was calculated, though in a crystal with a gap a charged one may cost less.", "The values leave out spin–orbit coupling.", "The remaining notes are on the crystal's structure and ground state.", "Without spin–orbit coupling, the gap in r²SCAN of a compound of Pb, Bi or Po can be far wider than the real one, as it is in PbTe and Bi₂Te₃.", "With spin–orbit coupling a gap in r²SCAN is usually too narrow, so it needn't be nearer the real one than the gap without."], "structure": {"cell": {"a": 3.893, "c": 12.287}, "sites": [["Bi", "4e", 0, 0, 0.3524], ["O", "4d", 0, 0.5, 0.25], ["Se", "2a", 0, 0, 0]], "relaxed_in": "r²SCAN", "starting_structure": "a calculated one from the Materials Project"}, "values": {"energy_to_exchange_two_nearby_atoms_eV": 3.45}, "ground_state": {"method": "r²SCAN", "program": "dft", "energy_above_hull_meV_per_atom": 0, "magnetic_order": "none"}, "notes_on_the_results": {"notes": ["The pair is O–Se (3.64 Å), whose exchange takes 3.45 eV.", "The mean distance to the atoms that were nearest to each site goes from 2.32 to 2.72 Å with Se on O's site and from 3.47 to 3.56 Å with O on Se's site. The distances that shorten by 0.4 Å or more, to under 3.6 Å, are 2 Bi–O from 3.30 to 2.19 Å, 1 Bi–Se from 3.30 to 2.84 Å, 1 Bi–Bi from 3.89 to 3.35 Å, 1 Bi–O from 4.33 to 3.51 Å, 1 O–O from 3.64 to 2.69 Å and 2 O–O from 3.64 to 2.96 Å. Besides, 1 Bi and 1 O move by 0.6 to 1.0 Å.", "The crystal's gap in r²SCAN is 0.84 eV, and the swap leaves no level deep in it, and no free electrons or holes.", "A learned potential (PET-OMat) gave DFT its first guess. It also pushed the atoms around this pair to look for other minima, and the lowest that it reached in that way led DFT to a higher form. Also relaxed: the same pair from a pushed guess, 0.02 eV higher. The relaxation kept any symmetry that the pair has, which may be all that stops its atoms from going back."]}, "run_times": {"this_property": ["The learned potential PET-OMat, relaxations of a supercell with an antisite pair (60 atoms, 1 defect position): 58 s on 16 vCPUs (AMD EPYC).", "r²SCAN relaxation in a fixed cell, 3 runs (60 atoms, 2×2×2 k-mesh): from 83 s (5 steps) to 4.2 min (14 steps) on 16 vCPUs (AMD EPYC), summing to 9.0 min.", "r²SCAN single point, 6 runs (60 atoms): from 72 s (2×2×2 k-mesh, spin-polarised) to 3.7 min (45 k-points) on 16 vCPUs (AMD EPYC), summing to 17 min.", "r²SCAN single point, 2 runs (5 atoms): 2 s (96 k-points) and 7 s (540 k-points) on 4 vCPUs (AMD EPYC).", "Together these used 7.1 vCPU-hours.", "Its runs, timed or not, include those on the perfect crystal."]}}